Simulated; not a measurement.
{"formula": "CuSeO3·2H2O", "space_group": "P2_12_12_1", "property": "lattice thermal conductivity", "of": {"temperature_K": 300}, "method": {"name": "the phonons' Boltzmann equation with three-phonon, four-phonon and isotope scattering but none by spins, and wave-like tunnelling between branches, on forces from r²SCAN", "program": "The DFT code, phono3py 4.13 and FourPhonon 1.3, with our own scripts for the force constants", "known_error": "In our tests near 300 K, some in PBEsol, crystals that were too anharmonic for this method or had imaginary modes came out at 0.3 to 4 times the measured value."}, "notes": ["The forces are those of the antiferromagnetic state that was calculated, at 0 K. Heat that the spins carry is left out, and so is their scattering of phonons. That scattering would lower the lattice's part, above all where the spins are disordered. In our test at 300 K, MnF₂, MnO and MnTe, and NiO and Fe₂O₃ with a U, came out at 0.7 to 1.4 times their measured conductivities, but Cr₂O₃ at 3.4 times.", "An element's sites are numbered in the order in which the structure lists them.", "Wavevectors q are in the reciprocal axes of the conventional cell.", "The remaining notes are on the crystal's structure and ground state.", "r²SCAN can choose the wrong magnetic order, or give one to a crystal that really has none."], "caution": "Some of these results are doubtful; see the notes after them.", "structure": {"cell": {"a": 6.604, "b": 7.367, "c": 9.175}, "sites": [["Cu", "4a", 0.2275, 0.0381, 0.0971], ["H", "4a", 0.0103, 0.449, 0.1576], ["H", "4a", 0.0691, 0.6476, 0.1809], ["H", "4a", 0.121, 0.3158, 0.9439], ["H", "4a", 0.1904, 0.624, 0.541], ["Se", "4a", 0.0223, 0.7911, 0.8597], ["O", "4a", 0.0018, 0.9793, 0.9685], ["O", "4a", 0.019, 0.8915, 0.6903], ["O", "4a", 0.0463, 0.064, 0.3102], ["O", "4a", 0.188, 0.2958, 0.0399], ["O", "4a", 0.223, 0.2176, 0.6382]], "relaxed_in": "r²SCAN", "starting_structure": "a measured one from the Crystallography Open Database"}, "values": {"conductivity_W_per_m_K": null}, "ground_state": {"method": "r²SCAN", "program": "dft", "energy_above_hull_meV_per_atom": 0, "magnetic_order": "antiferromagnetic"}, "notes_on_the_results": {"notes": ["The conductivity isn't settled, since the calculation gives its phonons a mean width of 8.6% of their frequencies, which is too wide for the method, whose limit is 8%. That width may be the method's error, since the crystal has stiff bonds, with phonons up to 3636 cm⁻¹, and where such bonds swing, as in a molecular ion, this method can overstate four-phonon scattering. Without four-phonon scattering, whose calculated rates are unsure once they are so high, the mean width would be 3.2%. The fitted force constants give no imaginary phonon.", "The solution itself came to 2.04 W/(m K), as a mean over directions. That and the figures below may be far off, and count as no values. In our tests, crystals that were too anharmonic mostly came out at 0.4 to 0.9 times their measured conductivities, but CuI at 4 times. The force constants were fitted to the forces in 70 randomly displaced supercells, with Born charges found by perturbation theory with PBEsol+U, on the crystal as relaxed in that, with a U of 7 eV on Cu.", "By direction, the solution came to 1.89 W/(m K) along a, 2.59 along b and 1.64 along c.", "The heat capacity is 2.37 MJ/(m³ K). In displacements as large as classical thermal motion's, the cubic forces are 19% of the harmonic ones. The strongest bonds set that figure, which says little of a loosely held atom. Over all the modes, most of which carry little heat, the phonons' widths are on average 8.6% of their frequencies, and would be 3.2% without four-phonon scattering. Four-phonon collisions make 25% of the scattering of those that carry the heat.", "Half of the heat is carried by phonons below 43 cm⁻¹, and nine tenths below 104, in a spectrum that reaches 3636 and whose widest gap runs from 1687 to 3062. Half is carried by free paths of over 18 nm, in modes that hold 0.67% of the heat capacity. Half is carried by phonons that are faster than 2.2 km/s, and half by those that live longer than 6.5 ps. These medians follow whichever modes still carry the heat, so more scattering can raise them.", "By frequency, in steps of 20 cm⁻¹ from zero, the shares of the heat are 4, 41, 29, 7, 8, 3, 1, 1 and 1%, with 5% above 180. By branch, counted from the lowest at each wavevector, the first 6 carry 34, 26, 16, 3, 1 and 3%, and the other 126 together 18%.", "These are the 8 modes with the largest shares of the heat on this mesh of 125 wavevectors, each with its number of equivalent wavevectors, its frequency, speed and lifetime, and their joint share: branch 2 at q = (0, 1/5, 0), ×2, 28 cm⁻¹, 3.1 km/s, 18 ps, 3.8%; branch 1 at q = (0, 0, 1/5), ×2, 16 cm⁻¹, 2.4 km/s, 42 ps, 3.8%; branch 1 at q = (1/5, 1/5, 1/5), ×8, 30 cm⁻¹, 2.1 km/s, 12 ps, 3.5%; branch 1 at q = (1/5, 0, 1/5), ×4, 23 cm⁻¹, 2.1 km/s, 20 ps, 3.3%; branch 3 at q = (0, 1/5, 0), ×2, 43 cm⁻¹, 4.3 km/s, 7.6 ps, 3.0%; branch 1 at q = (1/5, 0, 0), ×2, 25 cm⁻¹, 2.5 km/s, 20 ps, 2.9%; branch 1 at q = (1/5, 1/5, 0), ×4, 26 cm⁻¹, 2.0 km/s, 20 ps, 2.9%; branch 1 at q = (0, 1/5, 0), ×2, 21 cm⁻¹, 2.3 km/s, 25 ps, 2.8%. The modes nearest Γ also stand for the longer waves that the mesh misses, so their shares, and those of the lowest frequencies, depend on the mesh. The four-phonon rates are sampled at random, so the lifetime and share of a mode that is scattered mostly that way can be far off.", "It would be 25% higher without four-phonon scattering, 1% higher with one isotope of each element, and the same by relaxation times, which treat every collision as resisting the flow. Tunnelling between modes gives 34% of it, or 0.70 W/(m K), which is left out of the shares of the heat above. Our own correction for the longest sound waves, which phono3py's mesh samples poorly, gives 13% of the conductivity. In grains of 100 nm, whose walls scatter every phonon, it is 1.76 W/(m K), or 86% as much. That includes 0.70 W/(m K) of tunnelling, which was calculated again with the walls' scattering added to the modes' widths. Of the heat in those grains, tunnelling aside, half is carried below 46 cm⁻¹ and nine tenths below 119, and the lowest three branches carry 70%. With tunnelling, the conductivity within such a grain is 1.64 W/(m K) along a, 2.27 along b and 1.38 along c. Tunnelling isn't calculated again for the mean values without four-phonon scattering and with one isotope of each element, but is held at 0.70 W/(m K).", "By the fitted force constants, the lowest optical mode at Γ is 67 cm⁻¹, with 43% of its kinetic energy on Cu, 33% on O (11% on O2) and 22% on Se; and the lowest mode of the waves that double the cell, at q = (0, 0, 1/2), is 40 cm⁻¹, with 41% of its kinetic energy on O (12% on O1), 29% on Se and 28% on Cu. A mode can be low because its atoms are heavy, so these shares needn't show which atom is held most loosely.", "At 300 K its phonons are strongly damped. Heat then also shifts their frequencies, which is left out, and can change the value by a third or more. The widths and the four-phonon share may be too high, and the conductivity too low, since the crystal has stiff bonds, with phonons up to 3636 cm⁻¹, and where such bonds swing, as in a molecular ion, this method can overstate four-phonon scattering. Hydrogen's zero-point motion is large, and its effect on the force constants is left out. In our test, r²SCAN gave LiH 1.5 times its measured conductivity, and NaH 3 times a pressed pellet's.", "A separate calculation of its harmonic spectrum, by frozen waves, found no imaginary mode at its own wavevectors.", "The remaining notes are on the crystal's structure and ground state.", "Without a U, the gap in r²SCAN of a compound with moments on an open d shell can be several times too narrow."]}, "run_times": {"this_property": ["Drawing of randomly displaced supercells: 7 s on 4 vCPUs (Intel Xeon).", "r²SCAN single point, 74 runs (spin-polarised): from 23 s (132 atoms, 6 k-points) to 4.0 min (220 atoms, 12 k-points) on 16 vCPUs, summing to 99 min.", "PBEsol+U single point, 3 runs (44 atoms, spin-polarised): from 18 s (24 k-points) to 58 s (96 k-points) on 16 vCPUs (Intel Xeon), summing to 99 s.", "PBEsol+U search for the lowest filling of the orbitals (44 atoms, 8 k-points, spin-polarised, light settings): 58 s on 4 vCPUs (Intel Xeon).", "PBEsol+U relaxation (44 atoms, 24 k-points, spin-polarised, 7 steps): 35 s on 16 vCPUs (Intel Xeon).", "PBEsol+U single point with band energies, 3 runs (44 atoms, 96 k-points, spin-polarised): from 50 s (bands at 30 k-points) to 98 s (bands at 35 k-points) on 16 vCPUs (Intel Xeon), summing to 3.7 min.", "PBEsol+U DFPT permittivity and Born charges with their ground state (44 atoms, 36 k-points, further k-points of its own for the field's response, spin-polarised): 2.7 min on 16 vCPUs (Intel Xeon).", "phono3py and FourPhonon, phonon Boltzmann transport with three-phonon scattering and randomly sampled four-phonon processes, after a fit of force constants to given forces (44 atoms, 125 three-phonon q-points): 14 min on 16 vCPUs (AMD EPYC).", "Together these used 33 vCPU-hours."]}}